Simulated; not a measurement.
{"formula": "Pd5Cu3", "space_group": "Fmmm", "property": "electric field gradients and quadrupole couplings", "method": {"name": "r²SCAN", "program": "our DFT code", "known_error": "In our tests on 74 crystals, 83 quadrupole couplings of various elements lay typically 10% from the measured ones, and within 25% four times in five, though small ones can be far off."}, "notes": ["The gradients are for atoms at rest. Vzz is the tensor's principal value of largest size. A coupling is the size of eQVzz/h, for the isotope's tabulated quadrupole moment Q (Stone, IAEA, INDC(NDS)-0833, 2021). A site's number counts its element's sites in the structure's order."], "caution": "Some of these results are doubtful; see the notes after them.", "structure": {"cell": {"a": 5.414, "b": 7.502, "c": 10.831}, "sites": [["Pd", "4a", 0, 0, 0], ["Pd", "16j", 0.25, 0.25, 0.1272], ["Cu", "4b", 0, 0, 0.5], ["Cu", "8i", 0, 0, 0.2517]], "relaxed_in": "r²SCAN", "starting_structure": "a calculated one from the Alexandria database"}, "values": {"sites": {"Pd1": {"Vzz_1e21_V_per_m2": null}, "Pd2": {"Vzz_1e21_V_per_m2": -2.01, "asymmetry": 0.0, "isotope": "105Pd", "quadrupole_coupling_size_MHz": 32.0, "highest_NQR_line_MHz": 9.6}, "Cu1": {"Vzz_1e21_V_per_m2": -0.64, "asymmetry": 0.79, "Vzz_axis": "along b", "isotope": "63Cu", "quadrupole_coupling_size_MHz": 3.43, "highest_NQR_line_MHz": 1.88}, "Cu2": {"Vzz_1e21_V_per_m2": -1.27, "asymmetry": 0.28, "Vzz_axis": "along b", "isotope": "63Cu", "quadrupole_coupling_size_MHz": 6.74, "highest_NQR_line_MHz": 3.41}}}, "ground_state": {"method": "r²SCAN", "program": "our DFT code", "energy_above_hull_meV_per_atom": 18, "magnetic_order": "none"}, "notes_on_the_results": {"notes": ["In 10²¹ V/m², Vzz comes out as −0.3 (asymmetry 0.51) at Pd1. That isn't given as a value, since it changes much with the k-points.", "At Cu1, a coarser mesh of k-points changes the gradient by 6%.", "By Löwdin's projections, Cu1's d orbitals hold 9.79 electrons, and dxy + dx²−y² − (dxz + dyz)/2 − dz² is 0.00, with z along the axis of Vzz; Cu2's d orbitals hold 9.78 electrons, and dxy + dx²−y² − (dxz + dyz)/2 − dz² is 0.00, with z along the axis of Vzz. These counts move charge from anions to cations, so they compare only between sites with like neighbours, and to about 0.03 electron. A positive imbalance makes Vzz more positive, but uneven p orbitals, which aren't counted, often outweigh it.", "The gradient at Pd2 is what is left of large parts that cancel. In our repeats of gradients over 0.3 × 10²¹ V/m² that passed our other checks, our DFT code's and VASP's sizes differed by over a quarter at 3 of 36 sites of Pd and 12 of 55 of Pt.", "At Pd2, a coarser mesh of k-points may change the gradient by up to a quarter, or by 0.04 × 10²¹ V/m² where it is small."]}, "run_times": {"this_property": ["Our DFT code, r²SCAN single point with electric field gradients, 2 runs (8 atoms): 13 s (1,620 k-points) and 27 s (3,888 k-points) on 16 vCPUs (AMD EPYC).", "Our DFT code, r²SCAN single point (8 atoms, 972 k-points): 48 s on 4 vCPUs (AMD EPYC).", "Together these used 14 vCPU-minutes."]}}